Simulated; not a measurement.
{"formula": "RbYO2", "space_group": "R-3m", "property": "orbital make-up of the electronic states", "method": {"name": "r²SCAN, with Löwdin's projections of the states", "program": "our DFT code", "known_error": "In our tests on 61 crystals, our DFT code and VASP agreed within 0.05 eV on a centre and 1 point on a share nine times in ten, but another choice of orbitals often changes a share by 10 to 60% of itself, and typically moves a centre by 0.1 eV, or by 0.3 for an early metal's d and 0.7 for a metal's p."}, "notes": ["Our DFT code projects the states on free atoms' orbitals, made orthogonal by Löwdin's method, and our own script averages over energy, so counts and shares are approximate.", "A shell's centre is the mean energy of the middle 80% of its filled states, over all its element's atoms, and its marks are the means around their 10% and 90% points. Its count includes its share of the bonds, so a formally empty shell has one too.", "What a shell has below the lowest energy that is counted, as in the 2s bands of N, O and F, is left out, so its count can be short.", "Energies are from the valence-band top, and states are counted down to −12 eV, or −17 for Rb 4p. A shell may have gaps between its marks, so its centre is a mean and needn't be a level. Weight in a distant band can pull a mark far out, and the centre too.", "The shares of the highest filled and the lowest empty state are means over any states that are degenerate with them. Those within 0.3 eV can differ, since a flatter band nearby can outweigh that state.", "The d shell of Y is wide enough to take in part of the neighbours' states, so its weight in the filled states can be too high.", "These states are calculated without spin–orbit coupling, which would split Rb 4p.", "The remaining notes are on the crystal's structure and ground state.", "The gap in r²SCAN is typically 20 to 30% too narrow, by our tests."], "caution": "Some of these results are doubtful; see the notes after them.", "structure": {"cell": {"a": 3.482, "c": 19.517}, "sites": [["Rb", "3a", 0, 0, 0], ["Y", "3b", 0, 0, 0.5], ["O", "6c", 0, 0, 0.2253]], "relaxed_in": "r²SCAN", "starting_structure": "a calculated one from the Materials Project"}, "values": {"filled_shells": {"Rb 4p": {"electrons_per_atom": 5.9, "centre_eV": -9.94, "lower_mark_eV": -10.7, "upper_mark_eV": -9.5}, "Y 4d": {"electrons_per_atom": 1.2, "centre_eV": -1.51, "lower_mark_eV": -2.2, "upper_mark_eV": -0.7}, "O 2p": {"electrons_per_atom": 5.1, "centre_eV": -1.0, "lower_mark_eV": -1.9, "upper_mark_eV": -0.2}}, "shares_within_0.3_eV_of_the_valence_band_top_percent": {"O 2p": 95, "Y 4d": 1, "the rest": 4}, "shares_within_0.3_eV_of_the_conduction_band_bottom_percent": {"Y 4d": 49, "O 2p": 5, "the rest": 46}, "shares_of_the_highest_filled_state_percent": {"O 2p": 96, "the rest": 4}, "shares_of_the_lowest_empty_state_percent": {"Y 4d": 50, "O 2p": 4, "the rest": 46}}, "ground_state": {"method": "r²SCAN", "program": "our DFT code", "energy_above_hull_meV_per_atom": 0, "magnetic_order": "none"}, "notes_on_the_results": {"notes": ["The highest energy at which Rb 4p holds most of the states is −9.29 eV, and the next band begins 6.70 eV above that.", "The rest of the states lies in shells that aren't named, such as most elements' outer s, or in no orbital, as between the atoms. At the conduction-band bottom it is so large that the named shells are a poor description. Most metals' empty p shells aren't projected on, so their neighbours' counts and shares take in part of that weight."]}, "run_times": {"this_property": ["Our DFT code, r²SCAN single point with density of states (4 atoms, 9×9×9 k-mesh, 19×19×19 k-mesh for the density of states): 21 s on 4 vCPUs (AMD EPYC)."]}}